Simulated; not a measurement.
{"formula": "Be2CoBr6", "space_group": "C2/c", "property": "electric field gradients and quadrupole couplings", "method": {"name": "r²SCAN+U+rVV10 (U = 2.3 eV on Co)", "program": "dft", "known_error": "In our tests on 74 crystals, none a known magnet or with a U, 83 quadrupole couplings lay typically 10% from the measured ones, but small ones can be far off, and in four salts with nearly degenerate d orbitals Fe's Mössbauer splittings were mostly 1.6 to 3 times too large."}, "notes": ["The gradients are for atoms at rest. Vzz is the tensor's principal value of largest size. A coupling is the size of eQVzz/h, for the isotope's tabulated quadrupole moment Q (Stone, IAEA, INDC(NDS)-0833, 2021). A site's number counts its element's sites in the structure's order.", "The gradients are those of the magnetic state, whose order, uneven filling of the orbitals or slight distortion can give a site a gradient or an asymmetry that the structure's symmetry forbids. Where it makes a site's atoms differ, the largest is given. An NQR line leaves out the hyperfine field of that order, which would split it.", "The remaining notes are on the crystal's structure and ground state.", "In our tests on five chlorides and bromides, the gap in r²SCAN with a U was up to 1.5 eV too narrow.", "r²SCAN+U+rVV10 can choose the wrong magnetic order, or give one to a crystal that really has none."], "caution": "Some of these results are doubtful; see the notes after them.", "values": {"sites": {"Be": {"Vzz_1e21_V_per_m2": 0.07, "asymmetry": 0.41, "isotope": "9Be", "quadrupole_coupling_size_MHz": 0.089, "highest_NQR_line_MHz": 0.046}, "Co": {"Vzz_1e21_V_per_m2": 2.13, "asymmetry": 0.36, "isotope": "59Co", "quadrupole_coupling_size_MHz": 21.6, "highest_NQR_line_MHz": 4.57}, "Br1": {"Vzz_1e21_V_per_m2": 23.6, "asymmetry": 0.89, "Vzz_axis": "at 31° to its shortest bond (to Be)", "isotope": "79Br", "quadrupole_coupling_size_MHz": 176, "highest_NQR_line_MHz": 99.1}, "Br2": {"Vzz_1e21_V_per_m2": -22.8, "asymmetry": 0.97, "isotope": "79Br", "quadrupole_coupling_size_MHz": 170, "highest_NQR_line_MHz": 97.5}, "Br3": {"Vzz_1e21_V_per_m2": 22.8, "asymmetry": 1.0, "isotope": "79Br", "quadrupole_coupling_size_MHz": 170, "highest_NQR_line_MHz": 98.2}}}, "structure": {"cell": {"a": 13.025, "b": 12.972, "c": 6.112, "beta": 113.83}, "sites": [["Be", "8f", 0.2109, 0.079, 0.3187], ["Co", "4e", 0, 0.2984, 0.25], ["Br", "8f", 0.1105, 0.403, 0.5966], ["Br", "8f", 0.1214, 0.21, 0.0983], ["Br", "8f", 0.1605, 0.0675, 0.6174]], "relaxed_in": "r²SCAN+U+rVV10 (U = 2.3 eV on Co)", "starting_structure": "a calculated one from the Alexandria database"}, "ground_state": {"method": "r²SCAN+U+rVV10", "program": "dft", "energy_above_hull_meV_per_atom": 34, "magnetic_order": "antiferromagnetic"}, "notes_on_the_results": {"notes": ["By Löwdin's projections, Br1's p orbital along the axis of Vzz holds 1.65 electrons, and the two across it 1.86 each on average; Br2's p orbital along the axis of Vzz holds 1.92 electrons, and the two across it 1.73 each on average; Br3's p orbital along the axis of Vzz holds 1.55 electrons, and the two across it 1.83 each on average. These counts move charge from anions to cations, so they compare only between sites with like neighbours, and to about 0.03 electron. In our tests such counts followed large changes of a gradient, but not always those of about 10%.", "Where the asymmetry is near 1, Vzz's sign and axis say little.", "The remaining notes are on the crystal's structure and ground state.", "The crystal's relaxation moved far from the starting structure.", "The electrons with a U may settle in several states, and this is the lowest that a search found in this cell."]}, "run_times": {"this_property": ["r²SCAN+U+rVV10 single point with electric field gradients (18 atoms, 90 k-points, spin-polarised): 62 s on 16 vCPUs (Intel Xeon).", "r²SCAN+U+rVV10 single point (18 atoms, 90 k-points, spin-polarised): 49 s on 16 vCPUs (Intel Xeon).", "Together these used 30 vCPU-minutes."]}}